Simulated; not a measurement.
{"formula": "BiMnNbO5", "space_group": "P-1", "property": "effective masses", "method": {"name": "r²SCAN+U without spin–orbit coupling or phonons, as the bare bands' conductivity masses, averaged over each edge's carriers at 300 K", "program": "The DFT code and BoltzTraP2 26.3.1"}, "notes": ["A carrier's mass is the harmonic mean over directions.", "The distance to the next band is the least at one k-point, among the states within 0.1 eV of the edge.", "Spin–orbit coupling on its heavy atoms can change the masses markedly.", "The moments are held in their order, which a real crystal may have lost at 300 K. Another order, even of nearly the same energy, can halve or double a heavy mass.", "Values are capped at 50 mₑ. A heavier mass is only rough, and the interpolation's noise can make it far too light.", "These masses can depend strongly on the U, and with the same U two codes differed by a quarter in one of our tests. Real carriers in such a crystal may hop as small polarons, which are left out.", "The remaining notes are on the crystal's structure and ground state.", "In our tests on oxides, the gap in r²SCAN with a U missed measured ones by 0.5 eV on average, and was about as often too wide as too narrow.", "With spin–orbit coupling a gap in r²SCAN+U is usually too narrow, so it needn't be nearer the real one than the gap without.", "r²SCAN+U can choose the wrong magnetic order, or give one to a crystal that really has none."], "caution": "Some of these results are doubtful; see the notes after them.", "structure": {"cell": {"a": 5.435, "b": 7.114, "c": 7.24, "alpha": 109.85, "beta": 107.92, "gamma": 95.36}, "sites": [["Bi", "2i", 0.0909, 0.2492, 0.0295], ["Mn", "2i", 0.3318, 0.8707, 0.7385], ["Nb", "2i", 0.3417, 0.3147, 0.6091], ["O", "2i", 0.0778, 0.2827, 0.3559], ["O", "2i", 0.2242, 0.1565, 0.7384], ["O", "2i", 0.2623, 0.0009, 0.0511], ["O", "2i", 0.3693, 0.7613, 0.4403], ["O", "2i", 0.4546, 0.5925, 0.7894]], "relaxed_in": "r²SCAN+U (U = 1.7 eV on Mn)", "starting_structure": "a calculated one from the Open Quantum Materials Database"}, "values": {"electron_mass_mₑ": 2.5, "electron_masses_by_direction_mₑ": {"along [11−1]": 1.7, "at 15° from [111]": 2.2, "at 12° from [1−10]": 6.0}, "electron_density_of_states_mass_mₑ": 6.3, "effective_density_of_conduction_states_at_300_K_per_cm3": 3.9e+20, "distance_to_the_next_conduction_band_of_its_spin_eV": 0.02, "hole_mass_mₑ": 29, "hole_masses_by_direction_mₑ": {"at 10° from the normal to the bc plane": 19, "at 9° from [011]": 23, "at 9° from [01−1]": "over 50"}, "hole_density_of_states_mass_mₑ": 14, "effective_density_of_valence_states_at_300_K_per_cm3": 1.3e+21, "distance_to_the_next_valence_band_of_its_spin_eV": 0.18}, "ground_state": {"method": "r²SCAN+U", "program": "dft", "energy_above_hull_meV_per_atom": 48, "magnetic_order": "antiferromagnetic"}, "notes_on_the_results": {"notes": ["Holes: 19.0 mₑ at 10° from the normal to the bc plane, 22.9 at 9° from [011] and 160 at 9° from [01−1], with a harmonic mean of 29.3. Their density-of-states mass, with all bands and valleys, is 13.8 mₑ. At the edge's own wavevector, the next band of its spin lies 0.24 eV lower. Among the states within 0.1 eV of the edge, that vertical distance falls to about 0.18 eV.", "The magnetic cell is twice as large as the crystal's primitive cell. That folds the bands, so the next band can be the same one, brought from another wavevector.", "The remaining notes are on the crystal's structure and ground state.", "The ground state's band edges weren't searched for again with spin–orbit coupling, so its gap with that may be too wide."], "on_the_method": {"known_error": "We have no test on magnets or on bands as narrow as its holes', whose masses depend strongly on the functional and the U, and whose real carriers often hop as small polarons."}}, "run_times": {"this_property": ["r²SCAN+U single point with band energies, 6 runs (32 atoms, 105 k-points, spin-polarised): from 31 s (bands at 2 k-points) to 4.2 min (bands at 320 k-points) on 16 vCPUs (AMD EPYC), summing to 15 min.", "BoltzTraP2, band interpolation and Boltzmann transport (32 atoms, 18 bands, 588 irreducible k-points): 10 s on 4 vCPUs (AMD EPYC).", "Together these used 4.1 vCPU-hours."]}}